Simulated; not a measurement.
{"formula": "In2SnBi", "space_group": "P4mm", "property": "Bader charges", "method": {"name": "r²SCAN+rVV10, with Bader's analysis of the density", "program": "our DFT code", "known_error": "In our tests on over 100 crystals, our DFT code's and VASP's mean charges of an element differed by 0.01 e in the median, and by about 0.3 e at most, in perchlorates, where our DFT code's match a calculation with all the electrons."}, "notes": ["Sites are numbered by element in the order of the structure's list, and are given only where an element's atoms differ by 0.05 e or more.", "A Bader charge is not an oxidation state: in a salt it's usually smaller, and in an alloy it also counts how the atoms share the space.", "Our own script averages the atoms' charges, and gives any maximum of the density on a bond between two like atoms of a non-metal or metalloid to those atoms.", "Electrons between the atoms, as in an electride, count as an atom's unless the density has a maximum there.", "The values leave out spin–orbit coupling."], "values": {"mean_charges_e": {"In": 0.05, "Sn": -0.02, "Bi": -0.09}, "charges_of_unlike_sites_e": {"In1": 0.08, "In2": 0.02}, "mean_basin_volumes_Å3": {"In": 25.9, "Sn": 28.0, "Bi": 30.9}}, "structure": {"cell": {"a": 3.29, "c": 10.227}, "sites": [["In", "1a", 0, 0, 0], ["In", "1b", 0.5, 0.5, 0.2395], ["Sn", "1a", 0, 0, 0.4732], ["Bi", "1b", 0.5, 0.5, 0.7438]], "relaxed_in": "r²SCAN+rVV10", "starting_structure": "a calculated one, made by putting other elements into a structure from the Materials Project or the Crystallography Open Database and relaxing it with the learned potential PET-OMat"}, "ground_state": {"method": "r²SCAN+rVV10", "program": "our DFT code", "energy_above_hull_meV_per_atom": 122, "magnetic_order": "none"}, "run_times": {"this_property": ["Our DFT code, r²SCAN+rVV10 single point with Bader charges (4 atoms, 1,960 k-points): 27 s on 4 vCPUs (AMD EPYC)."]}}